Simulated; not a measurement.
{"formula": "Sc5In3", "space_group": "Cmmm", "property": "altermagnetism and spin splitting", "method": {"name": "r²SCAN", "program": "dft", "known_error": "Its classing of a given order agreed with a second analysis for all 137 antiferromagnets in our tests, so it is as sure as the calculated order and structure."}, "notes": ["The remaining notes are on the crystal's structure and ground state.", "r²SCAN can give a metal moments that are too large, or that the real one lacks, and can choose the wrong order."], "caution": "The crystal's structure or ground state is in some doubt; see the notes after the results.", "values": {"is_altermagnet": false, "largest_spin_moment_within_a_sphere_μB": 0.75}, "structure": {"cell": {"a": 7.102, "b": 10.248, "c": 5.051}, "sites": [["Sc", "2a", 0, 0, 0], ["Sc", "4e", 0.25, 0.25, 0], ["Sc", "4h", 0.2732, 0, 0.5], ["In", "2b", 0.5, 0, 0], ["In", "4j", 0, 0.2215, 0.5]], "relaxed_in": "r²SCAN", "starting_structure": "a calculated one from the Alexandria database"}, "ground_state": {"method": "r²SCAN", "program": "dft", "energy_above_hull_meV_per_atom": 59, "magnetic_order": "antiferromagnetic"}, "notes_on_the_results": {"notes": ["In the calculated order, spins are parallel out to 3.55 Å, and opposed in all of the Sc1–Sc1 pairs at 5.05 Å and in all of the Sc2–Sc2 pairs at 5.05 Å. An element's sites are numbered as they come in the structure. The real crystal's pattern can be another.", "It isn't an altermagnet, since a translation takes one spin's atoms to the other's, which makes the two spins' bands the same at every k-point. None of the orders that were searched is one.", "The remaining notes are on the crystal's structure and ground state.", "The crystal's relaxation moved far from the starting structure.", "Another structure of this formula, one built by analogy with a form of Sc₅Ga₃, in space group P6_3/mcm, lies 18 meV per atom below the crystal."]}}